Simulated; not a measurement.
{"guest": "Ag", "face": "δ-Ni₂Si(100)", "about": "Ag in place of Si, from the face inwards. That bears on whether it gathers at the face of a growing film of Ni2Si, or is buried in it. The face was cut from the crystal with a = 5.02, b = 3.71, c = 7.04 Å, with Ni outermost.", "method": "Plane-wave PAW DFT in VASP 6.6.1, with its usual datasets at 450 eV. rev-vdW-DF2 made the structures, from the proposals of the learned potential PET-MAD. RPBE, BEEF-vdW and r²SCAN+rVV10 are single points on those, with all lengths scaled to each one's own lattice. The face is an ideal one, in a small cell with no other defect, and energies are electronic unless they say otherwise. The slab is Ni40Si20, 11.9 Å thick with its lowest 24 atoms held, in a cell of 0.52 nm² by 25.6 Å. Its k-mesh is 3×3 for structures and 4×5 shifted for energies, which are extrapolated from a Gaussian smearing of 0.2 eV, and have a dipole correction. The slab's runs have no spin, and each state was tested for a magnet from one start in rev-vdW-DF2. As the clean slab relaxed, an atom moved by 0.44 Å from the ideal cut. Against rev-vdW-DF2's, lengths are +1.2% in RPBE, +0.7% in BEEF-vdW, -0.9% in r²SCAN+rVV10. The guest is counted from solid Ag, and the atom that it replaces from solid Si, which needn't be in equilibrium with this compound.", "search": "One Si atom was replaced in each of 3 of its planes. At each site, PET-MAD relaxed 32 starts up to 1.5 Å off the site, and DFT the lowest one or two that stayed within 2.4 Å of it and left the other atoms on theirs. Any structure in which whole planes of the film had slid was set aside, even if lower, since these values are for the unfaulted film. The guest may be lower between the atoms, on top of the face, or where a neighbour has filled the site, none of which is sought here, and nor is any barrier.", "known_errors": ["Our check against measurements, mostly quoted ones, had only lone atoms in pure metals, with no halogen and only two on a lattice site. It added the interstitials' zero-point energies. For the deepest H's energy against the enthalpy of solution in the bulk, in 14 cases (H), rev-vdW-DF2 was off by a mean 0.11 eV (24% of their mean size), and by 21% in the changes between them, which met our mark. The first figure is 42% in RPBE, 52% in BEEF-vdW and 23% in r²SCAN+rVV10. For the face's state against the deepest, beside the enthalpy of segregation, in 15 cases (C, S, Si and H), rev-vdW-DF2 was off by a mean 0.29 eV (23% of their mean size), and by 56% in the changes between them, which missed our mark. The first figure is 25% in RPBE, 25% in BEEF-vdW and 30% in r²SCAN+rVV10. Those on a lattice site were off by 0.70 eV (50%) and 0.75 eV (79%), against measurements that we had marked beforehand as weak.", "In random samples, the differences between a case's states and tops moved by a mean 0.01 eV (1% of their mean size) and at most 0.10 eV, in 174 cases, with two more k-points each way in rev-vdW-DF2. Lone atoms' formation energies then moved by a mean 0.01 eV (1% of their mean size) and at most 0.14 eV, in 171 cases. The Bader charges' grid wasn't tested.", "Our DFT code, a second code with its own datasets, differed on the energies between states and tops by a mean 0.02 eV (1% of their mean size) and at most 0.14 eV, in 122 cases, and in r²SCAN+rVV10 by a mean 0.02 eV (1% of their mean size) and at most 0.15 eV, in 122 cases. It didn't repeat the formation energies.", "On lattice sites, a larger slab moved those differences in rev-vdW-DF2 by a mean 0.11 eV (13% of their mean size) and at most 0.53 eV, in 18 cases, and the formation energies by a mean 0.09 eV (5% of their mean size) and at most 0.59 eV, in 20 cases.", "Between the atoms, a larger slab moved those differences in rev-vdW-DF2 by a mean 0.08 eV (4% of their mean size) and at most 0.37 eV, in 9 cases, and the formation energies by a mean 0.05 eV (4% of their mean size) and at most 0.20 eV, in 9 cases.", "With three times the starts, on the same potential, 1 of 119 states and 1 of 15 tops were new or over 0.05 eV lower."], "sites": [{"site_under_the_outermost_atoms_Å": 0.6, "the_guest_lies": "in the site", "formation_energy_eV": {"rev-vdW-DF2": 2.42, "RPBE": 2.25, "BEEF-vdW": 2.25, "r²SCAN+rVV10": 2.71, "range": "0.46 eV, 19% of their mean size", "signs": "agree"}, "energy_over_that_at_3.5_Å_eV": {"rev-vdW-DF2": -0.33, "RPBE": -0.46, "BEEF-vdW": -0.55, "r²SCAN+rVV10": -0.36, "range": "0.22 eV, 52% of their mean size", "signs": "agree"}, "in_rev-vdW-DF2": {"move_off_the_site_Å": 0.6, "height_over_the_clean_face's_outermost_atoms_Å": -0.03, "nearest_neighbours_Å": {"Ni": [2.48, 2.48, 2.53, 2.53, 2.59, 2.77]}, "bader_charge_e": -0.13, "largest_move_of_a_film_atom_Å": 0.27, "it_and_its_neighbours_Å": "Ag 0.00 0.00 -0.03; Ni 2.00 -1.28 -0.75; Ni 0.07 2.37 -0.75; Ni -0.41 -2.49 0.04; Ni -2.29 1.07 0.04; Ni -2.04 -1.07 -1.22; Ni 1.89 1.00 -1.79"}}, {"site_under_the_outermost_atoms_Å": 3.1, "the_guest_lies": "in the site", "formation_energy_eV": {"rev-vdW-DF2": 2.85, "RPBE": 2.74, "BEEF-vdW": 2.82, "r²SCAN+rVV10": 3.16, "range": "0.42 eV, 15% of their mean size", "signs": "agree"}, "energy_over_that_at_3.5_Å_eV": {"rev-vdW-DF2": 0.11, "RPBE": 0.02, "BEEF-vdW": 0.02, "r²SCAN+rVV10": 0.09, "range": "0.09 eV, of values near zero", "signs": "too near zero to tell"}, "in_rev-vdW-DF2": {"move_off_the_site_Å": 0.11, "height_over_the_clean_face's_outermost_atoms_Å": -3.01, "nearest_neighbours_Å": {"Ni": [2.44, 2.48, 2.48, 2.52, 2.55, 2.55, 2.56, 2.6, 2.69, 2.69], "Si": [2.78]}, "bader_charge_e": -0.19, "largest_move_of_a_film_atom_Å": 0.56, "it_and_its_neighbours_Å": "Ag 0.00 0.00 -3.01; Ni 2.16 1.14 -3.01; Ni -0.26 -2.31 -3.86; Ni -2.06 1.09 -3.85; Ni -2.14 -1.13 -2.30; Ni 1.35 -1.63 -1.58; Ni -0.58 2.03 -1.58; Ni -0.33 -0.18 -5.54; Ni -0.52 -0.27 -0.47; Ni 2.03 -1.10 -4.38; Ni 0.24 2.30 -4.38; Si 1.47 0.78 -0.78"}}, {"site_under_the_outermost_atoms_Å": 3.5, "the_guest_lies": "in the site", "formation_energy_eV": {"rev-vdW-DF2": 2.74, "RPBE": 2.72, "BEEF-vdW": 2.79, "r²SCAN+rVV10": 3.07, "range": "0.35 eV, 12% of their mean size", "signs": "agree"}, "in_rev-vdW-DF2": {"move_off_the_site_Å": 0.12, "height_over_the_clean_face's_outermost_atoms_Å": -3.64, "nearest_neighbours_Å": {"Ni": [2.44, 2.48, 2.48, 2.49, 2.49, 2.49, 2.49, 2.68, 2.7, 2.7], "Si": [2.94]}, "bader_charge_e": -0.18, "largest_move_of_a_film_atom_Å": 0.2, "it_and_its_neighbours_Å": "Ag 0.00 0.00 -3.64; Ni 2.16 1.14 -3.64; Ni -0.27 -2.33 -2.83; Ni -2.08 1.09 -2.83; Ni -0.40 -0.21 -1.19; Ni -0.37 2.12 -4.88; Ni 1.54 -1.51 -4.88; Ni -2.11 -1.11 -4.37; Ni -0.31 -0.16 -6.29; Ni 0.20 2.32 -2.28; Ni 2.03 -1.14 -2.28; Si 1.67 0.88 -5.89"}}], "doubts": ["Some of these results are doubtful; see the notes after them."], "notes_on_the_results": {"doubts": ["The clean slab may be a magnet, as its test with spin gave no usable energy."]}, "run_times": ["rev-vdW-DF2 single points on a crystal at several volumes in VASP, 3 runs (1 to 12 atoms): 347 to 1,033 s each on 16 vCPUs (AMD EPYC).", "RPBE single points on a crystal at several volumes in VASP, 3 runs (1 to 12 atoms): 23 to 621 s each on 16 vCPUs (AMD EPYC).", "BEEF-vdW single points on a crystal at several volumes in VASP, 3 runs (1 to 12 atoms): 395 to 1,097 s each on 16 vCPUs (AMD EPYC).", "r²SCAN+rVV10 single points on a crystal at several volumes in VASP, 3 runs (1 to 12 atoms): 118 to 1,146 s each on 16 vCPUs (AMD EPYC).", "a search with the learned potential PET-MAD, 4 runs (60 atoms): 52 to 72 s each on 16 vCPUs (AMD EPYC, Intel Xeon).", "rev-vdW-DF2 relaxation of a slab in VASP, with the learned potential PET-MAD choosing the steps, 5 runs (60 atoms): 646 to 1,276 s each on 16 vCPUs (AMD EPYC).", "rev-vdW-DF2 single point on a slab in VASP, with Bader's charges by critic2, 4 runs (60 atoms): 460 to 648 s each on 16 vCPUs (AMD EPYC).", "RPBE, BEEF-vdW and r²SCAN+rVV10 single points on a slab in VASP, 4 runs (60 atoms): 1,887 to 3,356 s each on 16 vCPUs (AMD EPYC, Intel Xeon).", "rev-vdW-DF2 test for spin in VASP, 4 runs (60 atoms): 4,730 to 11,295 s each on 16 vCPUs (AMD EPYC, Intel Xeon)."]}